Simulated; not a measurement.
{"formula": "Ra2YOsO6", "space_group": "Fm-3m", "property": "Mössbauer parameters", "of": {"nucleus": "189Os"}, "method": {"name": "r²SCAN", "program": "dft", "known_error": "These runs use the DFT code's usual PAW data, as the ground state did."}, "notes": ["The parameters are for atoms at rest. Velocities are for the γ ray of 36.2 keV. The coupling is eQVzz, for the ground level's tabulated quadrupole moment Q of +860 mb (Stone, IAEA, INDC(NDS)-0833, 2021).", "The hyperfine field rests on the calculated magnetic order, leaves out its orbital and dipolar parts, which can be as large, and isn't given as a value. It has hardly been tested at this nucleus, and may be several times off.", "The isomer shift is against a source of ¹⁸⁹Ir, from the density at the nucleus by a straight line that is fitted to the measured shifts of 5 sites. So few sites, none of them in an alloy, make the known error itself unsure, and three of them are complex ions, which we calculated in salts of our own choice. We haven't compared this nucleus's calculated couplings with measured ones.", "Spin–orbit coupling is left out, which can move the gradients at and beside Os. In our tests it moved some heavy elements' by next to nothing, and Bi's in Bi₂Se₃ by over half.", "The gradients are those of the magnetic state, whose order, uneven filling of the orbitals or slight distortion can give a site a gradient or an asymmetry that the structure's symmetry forbids.", "The gradient at Os depends on how its open d shell is filled, which spin–orbit coupling, left out here, can change. In our tests on four salts of Fe with nearly degenerate d orbitals, the splittings were mostly 1.6 to 3 times too large.", "The remaining notes are on the crystal's structure and ground state.", "Nearly all the compounds of Ra from which the hull is built are copies of like elements' compounds, so a missing competing phase is likelier than usual.", "The magnetic orders were compared without spin–orbit coupling, which is strong on Os, and can change which is lowest.", "r²SCAN can choose the wrong magnetic order, or give one to a crystal that really has none."], "caution": "The crystal's structure or ground state is in some doubt; see the notes after the results.", "structure": {"cell": {"a": 8.456}, "sites": [["Ra", "8c", 0.25, 0.25, 0.25], ["Y", "4a", 0, 0, 0], ["Os", "4b", 0.5, 0.5, 0.5], ["O", "24e", 0.266, 0, 0]], "relaxed_in": "r²SCAN", "starting_structure": "a guess, made by putting other elements into another crystal's structure, with its cell estimated from like compounds, by learned potentials and a fit to DFT's volumes"}, "values": {"sites": {"Os": {"isomer_shift_mm_per_s": -0.04, "quadrupole_coupling_mm_per_s": 0.01, "Vzz_1e21_V_per_m2": 0.014, "asymmetry": 0, "Vzz_axis": "along ⟨100⟩ (towards a neighbouring O)", "contact_hyperfine_field_T": null}}}, "ground_state": {"method": "r²SCAN", "program": "dft", "energy_above_hull_meV_per_atom": 0, "magnetic_order": "antiferromagnetic"}, "notes_on_the_results": {"notes": ["At Os the calculation gives a contact hyperfine field of size 102.4 T.", "By Löwdin's projections in the DFT code, Os's d orbitals hold 5.71 electrons, and dxy + dx²−y² − (dxz + dyz)/2 − dz² is 0.00, with z along the axis of Vzz. These counts move charge from anions to cations, so they compare only between sites with like neighbours, and to about 0.03 electron. A positive imbalance makes Vzz more positive, but uneven p orbitals, which aren't counted, often outweigh it.", "The structure's symmetry would allow no gradient at Os, but the magnetic order, or a distortion too slight to be shown, breaks that symmetry.", "The remaining notes are on the crystal's structure and ground state.", "Without a U, the gap in r²SCAN of a compound with moments on an open d shell can be several times too narrow."]}, "run_times": {"this_property": ["r²SCAN single point with electric field gradients (20 atoms, 150 k-points, spin-polarised): 37 s on 4 vCPUs (Intel Xeon).", "r²SCAN single point (20 atoms, 150 k-points, spin-polarised): 16 s on 16 vCPUs (Intel Xeon).", "Together these used 6.7 vCPU-minutes."]}}